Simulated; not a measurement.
{"formula": "Ba8Zn2Ga", "space_group": "C2/m", "property": "magnetic moments under pressure", "method": {"name": "r²SCAN, from cells of slightly less and more volume with the shape and atoms relaxed, at 0 K", "program": "dft", "known_error": "In our tests of r²SCAN on three strongly magnetic metals, the net moment's fall with pressure was within 12% of the measured one in two of them, but three times too small in YFe₂, and in 29 crystals whose d ln m/d ln V was 1 or more, another meta-GGA found no magnetic order in half, and typically differed by a factor of two in the rest."}, "notes": ["The remaining notes are on the crystal's structure and ground state.", "r²SCAN can give a metal moments that are too large, or that the real one lacks, and can choose the wrong order."], "values": {"log_moment_slope_with_log_volume": 4.04, "hydrostatic_bulk_modulus_GPa": 10.2}, "structure": {"cell": {"a": 21.022, "b": 5.938, "c": 8.155, "beta": 105.05}, "sites": [["Ba", "4i", 0.0904, 0, 0.4298], ["Ba", "4i", 0.1654, 0, 0.9625], ["Ba", "4i", 0.2935, 0, 0.6721], ["Ba", "4i", 0.4622, 0, 0.1917], ["Zn", "4i", 0.3079, 0, 0.2789], ["Ga", "2a", 0, 0, 0]], "relaxed_in": "r²SCAN", "starting_structure": "a calculated one from the Alexandria database"}, "ground_state": {"method": "r²SCAN", "program": "dft", "energy_above_hull_meV_per_atom": 46, "magnetic_order": "ferromagnetic"}, "notes_on_the_results": {"notes": ["With 2% less and more volume (steps of 0.02 in ln V), and the shape and atoms relaxed, in the same magnetic order, the pressure changes by +0.20 and −0.21 GPa, which is a bulk modulus of 10.2 GPa. Each 1% of volume changes a by 0.48%, b by 0.14% and c by 0.17%, and the angles too.", "The integral of the spin density's size, which is 0.34 μB per atom, changes by −9.20% when squeezed and by +6.98% when stretched, so d ln m/d ln V is 4.04. The net moment changes by −0.178 and +0.091 μB per formula unit."]}, "run_times": {"this_property": ["r²SCAN relaxation in a fixed cell, 9 runs (11 atoms, 200 k-points, spin-polarised): from 53 s (3 steps) to 4.8 min (4 steps) on 16 vCPUs, summing to 21 min."]}}